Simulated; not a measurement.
{"formula": "Ni2MnGe", "space_group": "P4/mmm", "property": "altermagnetism and spin splitting", "method": {"name": "r²SCAN", "program": "dft", "known_error": "Its classing of a given order agreed with a second analysis for all 137 antiferromagnets in our tests, so it is as sure as the calculated order and structure."}, "notes": ["These values belong to the calculated collinear order, which may well not be the real one, and another order would have others.", "The remaining notes are on the crystal's structure and ground state.", "r²SCAN can give a metal moments that are too large, or that the real one lacks, and can choose the wrong order."], "caution": "The crystal's structure or ground state is in some doubt; see the notes after the results.", "structure": {"cell": {"a": 3.769, "c": 3.408}, "sites": [["Ni", "2e", 0, 0.5, 0.5], ["Mn", "1a", 0, 0, 0], ["Ge", "1c", 0.5, 0.5, 0]], "relaxed_in": "r²SCAN", "starting_structure": "a calculated one from the Alexandria database"}, "values": {"is_altermagnet": false, "largest_spin_moment_within_a_sphere_μB": 3.64}, "ground_state": {"method": "r²SCAN", "program": "dft", "energy_above_hull_meV_per_atom": 50, "magnetic_order": "antiferromagnetic", "kind_of_order_is_decided_in_this_method": false}, "notes_on_the_results": {"notes": ["In the calculated order, spins are parallel out to 3.41 Å, and opposed in 1/4 of the Mn–Mn pairs at 3.77 Å and in 1/5 of the Ni–Ni pairs at 3.77 Å. The real crystal's pattern can be another.", "It isn't an altermagnet, since a translation takes one spin's atoms to the other's, which makes the two spins' bands the same at every k-point. None of the orders that were searched is one.", "The remaining notes are on the crystal's structure and ground state.", "Another structure of this formula, one from the Materials Project in space group Fm-3m, lies 26 meV per atom below the crystal.", "The magnetic order is undecided, since the lowest states are too close to rank with confidence."]}}